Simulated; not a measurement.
{"formula": "LaCuON", "space_group": "P4/nmm", "property": "magnetic ground state among collinear orders", "method": {"name": "r²SCAN", "program": "dft", "known_error": "On metals with no moment on V to Ni or in an f shell in our tests, it told rightly whether a magnet has a net moment or is an antiferromagnet in 4 of 7, gave moments to 7 of 18 that have no magnetic order, and made weak magnets' moments several times too large. Its competing phases and elements may have used any of our builds. Put on one zero, their energies agreed within 0.13 meV per atom in nine of ten, but about one magnetic run in fifty ended in another state."}, "notes": ["The moments are spins alone, and a site's is that within a sphere whose radius is about 0.4 of its atom's shortest bond.", "r²SCAN can give a metal moments that are too large, or that the real one lacks, and can choose the wrong order."], "caution": "Some of these results are doubtful; see the notes after them.", "structure": {"origin_choice": 2, "cell": {"a": 3.901, "c": 7.567}, "sites": [["La", "2c", 0.25, 0.25, 0.3293], ["Cu", "2a", 0.75, 0.25, 0], ["O", "2b", 0.75, 0.25, 0.5], ["N", "2c", 0.25, 0.25, 0.9105]], "relaxed_in": "r²SCAN", "starting_structure": "a calculated one from the Open Quantum Materials Database"}, "values": {"magnetic_order": "ferromagnetic", "kind_of_order_is_decided_in_this_method": false, "net_moment_μB_per_formula_unit": 1.0, "magnetisation_T": 0.2, "site_moments_μB": {"Cu": 0.43, "N": 0.48}, "spin_polarisation_at_fermi_level_percent": -97, "whole_band_gap_of_the_insulating_spin_eV": 1.9, "list_of_orders": [{"order": "parallel spins", "energy_meV_per_magnetic_atom": 0}, {"order": "spins opposed in none of the Cu–Cu pairs at 2.76 Å, none at 3.90 Å and all at 7.57 Å", "energy_meV_per_magnetic_atom": 0.4}, {"order": "spins opposed in 1/4 of the Cu–Cu pairs at 2.76 Å, half at 3.90 Å and none at 7.57 Å", "energy_meV_per_magnetic_atom": 48}, {"order": "spins opposed in half of the Cu–Cu pairs at 2.76 Å, half at 3.90 Å and none at 7.57 Å (0.3 μB on Cu)", "energy_meV_per_magnetic_atom": 71}, {"order": "spins opposed in half of the Cu–Cu pairs at 2.76 Å, all at 3.90 Å and all at 7.57 Å (0.2 μB on Cu)", "energy_meV_per_magnetic_atom": 88}]}, "ground_state": {"method": "r²SCAN", "program": "dft", "energy_above_hull_meV_per_atom": 382}, "notes_on_the_results": {"notes": ["A second start reached a lower form with another magnetic state, so the kind of order isn't decided.", "By their coarse meshes of k-points, the list's energies can be several meV off.", "The polarisation is averaged over about 0.1 eV, and is negative since it favours the minority spin.", "In a separate calculation of its elastic constants at 0 K, a strain lowered the structure's energy, so it came out mechanically unstable. These values are for it undistorted.", "Started from a learned potential's guess instead, DFT relaxes the crystal into another form, with space group P4/nmm and 15.37 Å³ per atom, which is 42 meV per atom lower, and which the energy above the hull doesn't count. That form has no moments.", "The magnetic order is undecided, since the lowest states are too close to rank with confidence. One of them has opposed spins and no net moment, and the values are for another. The pairs that N bridges at over 140° are Cu–N–Cu at 3.90 Å (142°).", "This is the lowest state found from 11 collinear starts. The list's distances and energies, per Cu, are from rougher runs with fewer k-points, on the structure relaxed from parallel spins. With the full k-points, and relaxed only where that promised a gain, the best other state lies within 0.1 meV per Cu of it. The list leaves out further states, from +72 up.", "It is a half-metal, with its gap in the majority spin."]}}